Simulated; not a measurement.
{"property": "capture of carriers at a defect's level", "host": "monoclinic HfO₂", "formula": "HfO2", "space_group": "P2_1/c", "defect": "Ba on a site of Hf next to an interstitial Cu", "symbol": "Ba_Hf–Cu_i", "level": "(0/-1)", "series": ["Capture at the levels of Ba_Hf–Cu_i in monoclinic HfO₂", "Capture at the (0/-1) level of Ba_Hf in monoclinic HfO₂, alone and with a neighbouring defect", "Capture at the (0/-1) level of Cu_i in monoclinic HfO₂, alone and with a neighbouring defect"], "method": "Every value is calculated by DFT, and not measured, in our plane-wave PAW DFT code. Each is under its method's name: the screened hybrid HSE06; DD-r²SCAN, which is r²SCAN with a share of 1/ε∞ = 0.22 of unscreened exact exchange; the middle-range hybrid HISS; or plain r²SCAN, whose gap is too narrow. The cell has 144 sites, on r²SCAN's lattice, with one mean-value k-point and smooth cutoffs centred on 510 eV (HSE06 and HISS) and 540 eV (DD-r²SCAN and r²SCAN). Each charge's start came from a search of many sites, shapes and spins in r²SCAN and HSE06, on an earlier build. HSE06 relaxed those starts. To find two states that a downhill path joins, one charge's structure is then given the other charge and relaxed. Each method relaxed both states at those spins, and followed each along the line through the minima, with closed shells kept unpolarised. Lower electronic states were searched for at both minima's structures, and not at the other points. The points take a looser SCF tolerance than the default, which moved a test's energy by under 0.2 meV. Where the carrier leaves its orbital on the defect, the difference of the two curves is extended as a straight line. Levels have Kumagai and Oba's correction (Phys. Rev. B 89, 195205), and count from that method's own band edges. The ions beyond the cell are added, as a second vibration that a point charge displaces, to the relaxation energies, Huang–Rhys factors, light, barriers and cross-sections. Cross-sections follow Alkauskas, Yan and Van de Walle (Phys. Rev. B 90, 075202), on each method's anharmonic curves. All take HSE06's electron–phonon coupling with the bands within 26 meV of the edge, uncorrected for the cell's charge, and a point charge's Sommerfeld factor at HSE06's harmonic mean mass. That analysis is by our own code. There is no spin–orbit coupling, dispersion term, vibrational entropy or narrowing of the gap by vibrations.", "lab_check": {"result": "This kind missed most of the marks that were set before it was compared with measurements. Only its levels passed. The figures are HSE06's, mostly for Si, Ge and GaN, and no gate oxide or silicon nitride was checked.", "levels": "Passed in HSE06 and DD-r²SCAN, and missed in the other two. 55 of 57 were found, and missed by 0.13 eV on average (10% of the gap), and by up to 0.67. DD-r²SCAN's missed by 0.13, HISS's by 0.18 and r²SCAN's by 0.28. Differences within a host missed by 0.14 eV, which is 90% of their mean size, though those over 0.2 eV had the right sign in 93% of pairs. The only three in oxides (Ga₂O₃ and ZnO) were all about 0.4 eV too shallow (34 to 71% of their depth). HSE06's gaps of GaN and AlN are 8% too narrow, and the other hybrids' 5 to 16% too wide. Oxides' gaps may be further off.", "relaxation_energies": "Missed. 20 were too large by 0.17 eV on average (53% of the measured mean), as an offset and not a factor, and the other hybrids' were larger still. In GaN about 0.07 eV of that comes from how the measured ones are defined. Changes within a host were good to 28%, and those over 0.1 eV had the right sign in 96% of pairs. Ten phonon energies were 37% too low, largely as they leave out the ions beyond the cell.", "light": "Missed. All 16 energies were too low, by 0.45 eV on average (17%; DD-r²SCAN's missed by 12% and HISS's by 11%) and by up to 1.3 in ZnO, though changes over 0.2 eV within a host all had the right sign. Ten widths in GaN were within 11% on average, but their order was unreliable.", "cross_sections": "Missed badly. 30 of 44 got a value. The 16 that release under three times their relaxation energy were off by a median factor of 10, and by up to 10⁵. The other 14 were off by a median factor of about 6,000, and by up to 10¹⁰ or more, nearly all too low, as were all 7 at attractive centres.", "barriers": "Missed. The cross-sections' own had a value for only 11, which missed by 0.02 eV on average, or as much as their size. Of the 16 classical barriers on the curves, 8 were under 0.1 eV, and the rest were 0.12 to 2.3 eV. So a high barrier or a small cross-section here doesn't show that the real capture is slow."}, "known_error": "A random sample, of 69 levels of 25 defects, was repeated in HSE06 in a cell about twice as large, at one k-point. In gaps over 2 eV the levels moved by 0.3% of the gap on average, the relaxation energies by 1.5% of their mean and the barriers by 5% of theirs. In narrower gaps those were 1.3%, 7% and 27%, the last mostly in a few cases. Cross-sections typically moved under twofold, but at worst by over 10⁵ (in Ge). By the later, fuller set of those repeats, about one in nine distances between the minima, and one in seven Huang–Rhys factors, moved by 10% or more. Searching 26 crossings in all coordinates changed their barriers by about 20% of their mean, and lowered 5 by over 0.1 eV. In a small cell, VASP's HSE06 repeated 172 sums of the two relaxation energies to 0.3% of their mean in the wider gaps, and to 0.5% in the narrower. In one more it ended in another electronic state, and was 55% higher. A barrier that rests on an extended curve is rough. Searching 61 defects again, with three times the random moves, found a lower state at 7 of their 183 stable charges (4%).", "definitions": "Q is the mass-weighted distance along the straight line from the higher charge's minimum (x = 0) to the lower's (x = 1). A charge's relaxation energy is its energy at the other's structure above its own minimum. Its phonon energy is from the cell's curvature along Q about that minimum, and its Huang–Rhys factor counts the phonons in its relaxation. A barrier on the curves is the least classical energy at which the two states meet, with the carrier at its band's edge. Tunnelling or a crossing off the line can make a real activation energy far lower, and a repulsive centre's field adds to it. Marcus's is (released − λ)²/4λ, for the mean relaxation energy λ, where the two are within twofold. A capture is inverted if it releases more than the final charge's relaxation energy. Light's energies are vertical ones, between the level and that band's edge. They're given where they lie in the gap and both charges keep the carrier on the defect, and don't show that it glows. A width is at half height, for a Gaussian. It takes one vibration along the line for all those in the cell, and so is narrower than they would give wherever soft and stiff ones both take part. A cross-section is for direct capture by many phonons alone, into one final structure, and is the coefficient over √(3kT/m), with the density-of-states mass. It leaves out capture through excited or hydrogen-like states, other vibrations, Auger capture and light, so a real one can be far larger. The carrier is taken to be in its band, though many oxides trap holes by themselves. A host's atom between the sites, with an empty site beside it, has sometimes just swung aside by about 1 Å, with its bonds whole. A small v is a vacancy.", "notes_with_values_in_HSE06_unless_they_name_another_method": ["In this host HSE06 traps a hole with no defect, about 0.11 eV from its band's edge. So a defect binds one only by as much as its level is deeper than that.", "Some of these results are doubtful; see the notes after them."], "band_gap_eV": {"HSE06": 5.72, "DD-r²SCAN": 6.58, "HISS": 6.58, "r²SCAN": 4.59}, "level_above_valence_band_eV": {"HSE06": 2.85, "DD-r²SCAN": 3.46, "HISS": 3.42, "r²SCAN": 2.09}, "distance_between_the_minima_u½Å": {"HSE06": 6.49, "DD-r²SCAN": 6.44, "HISS": 6.39, "r²SCAN": 6.6}, "longest_move_of_an_atom_Å": {"HSE06": 0.64, "DD-r²SCAN": 0.64, "HISS": 0.63, "r²SCAN": 0.65}, "part_of_each_relaxation_energy_from_ions_beyond_the_cell_eV": 0.28, "states": [{"charge": 0, "net_spin_μB": 1, "structure_in_HSE06": "One Cu lies between the sites, with 4 O at 1.90 to 1.93 Å and 2 Hf at 2.55 to 2.56 Å. One Ba lies on a 7-fold site of Hf, with 7 O at 2.33 to 2.62 Å. Those two atoms are 3.13 Å apart.", "relaxation_energy_eV": {"HSE06": 1.78, "DD-r²SCAN": 1.86, "HISS": 1.93, "r²SCAN": 1.55}, "phonon_energy_meV": {"HSE06": 24, "DD-r²SCAN": 24, "HISS": 25, "r²SCAN": 23}, "Huang_Rhys_factor": {"HSE06": 66.0, "DD-r²SCAN": 68.0, "HISS": 69.0, "r²SCAN": 58.0}}, {"charge": -1, "net_spin_μB": 0, "structure_in_HSE06": "One Cu lies between the sites, with 4 O at 1.95 to 2.10 Å and 3 Hf at 2.50 to 2.80 Å. One Ba lies on a 7-fold site of Hf, with 7 O at 2.33 to 2.59 Å and 1 Cu at 2.99 Å. Those two atoms are 2.99 Å apart.", "relaxation_energy_eV": {"HSE06": 1.47, "DD-r²SCAN": 1.5, "HISS": 1.57, "r²SCAN": 1.36}, "phonon_energy_meV": {"HSE06": 18, "DD-r²SCAN": 18, "HISS": 18, "r²SCAN": 18}, "Huang_Rhys_factor": {"HSE06": 70.0, "DD-r²SCAN": 71.0, "HISS": 73.0, "r²SCAN": 64.0}}], "electron_capture": {"reaction": "Ba_Hf–Cu_i(0) + e⁻ → Ba_Hf–Cu_i(-1)", "centre": "neutral", "energy_released_eV": {"HSE06": 2.87, "DD-r²SCAN": 3.12, "HISS": 3.15, "r²SCAN": 2.5}, "Marcus's_barrier_eV": {"HSE06": 0.24, "DD-r²SCAN": 0.31, "HISS": 0.28, "r²SCAN": 0.18}, "emitted_light_eV": {"HSE06": 1.39, "DD-r²SCAN": 1.62, "HISS": 1.58, "r²SCAN": 1.13}, "its_width_at_0_K_eV": {"HSE06": 0.44, "DD-r²SCAN": 0.45, "HISS": 0.46, "r²SCAN": 0.42}, "absorbed_light_that_frees_the_carrier_eV": {"HSE06": 4.65, "DD-r²SCAN": 4.98, "HISS": 5.09, "r²SCAN": 4.05}, "direct_multiphonon_cross_section_at_300_K_cm²": {"HSE06": 3.1e-22, "DD-r²SCAN": 4.9e-24, "HISS": 1.8e-23, "r²SCAN": 1.2e-20}, "its_range_among_the_hybrids_in_decades": 1.8, "in_HSE06": {"coupling_eV_per_u½Å": 0.0025, "coupling_taken_at": "Ba_Hf–Cu_i(-1)", "Sommerfeld_factor_at_300_K": 1.0, "coefficient_at_300_K_cm³_per_s": 2.9e-15, "cross_section_cm²": {"150 K": 9.2e-23, "450 K": 1.4e-21}, "its_activation_energy_near_300_K_eV": 0.08}}, "hole_capture": {"reaction": "Ba_Hf–Cu_i(-1) + h⁺ → Ba_Hf–Cu_i(0)", "centre": "attractive", "energy_released_eV": {"HSE06": 2.85, "DD-r²SCAN": 3.46, "HISS": 3.42, "r²SCAN": 2.09}, "barrier_rests_on_an_extended_curve_in": "HISS", "barrier_on_the_curves_eV": {"DD-r²SCAN": "not found, as the level stops moving"}, "Marcus's_barrier_eV": {"HSE06": 0.23, "DD-r²SCAN": 0.47, "HISS": 0.4, "r²SCAN": 0.07}, "emitted_light_eV": {"HSE06": 1.07, "DD-r²SCAN": 1.6, "HISS": 1.49, "r²SCAN": 0.53}, "its_width_at_0_K_eV": {"HSE06": 0.46, "DD-r²SCAN": 0.47, "HISS": 0.48, "r²SCAN": 0.42}, "absorbed_light_that_frees_the_carrier_eV": {"HSE06": 4.33, "DD-r²SCAN": 4.96, "HISS": 5.0, "r²SCAN": 3.45}, "doubts_on_the_cross_section": "With the coupling at Ba_Hf–Cu_i(-1) instead, HSE06 gives 7.3e-18 cm². An attractive centre often captures much faster through its hydrogen-like states. A value over 1.4e-14 cm² passes what s-wave scattering allows at 300 K, so it only shows that the capture is very fast.", "direct_multiphonon_cross_section_at_300_K_cm²": {"HSE06": 6.8e-16, "HISS": 2.3e-18, "r²SCAN": 1.5e-13}, "its_range_among_the_hybrids_in_decades": 2.5, "in_HSE06": {"coupling_eV_per_u½Å": 0.03, "coupling_taken_at": "Ba_Hf–Cu_i(0)", "Sommerfeld_factor_at_300_K": 15.0, "coefficient_at_300_K_cm³_per_s": 4.5e-09, "cross_section_cm²": {"150 K": 3e-16, "450 K": 1.7e-15}, "its_activation_energy_near_300_K_eV": 0.05}}, "agreement_between_methods": {"the_level_lies": {"in the gap's lower half": "HSE06 and r²SCAN", "in the gap's upper half": "DD-r²SCAN and HISS"}, "the_lower_barrier_on_the_curves_is": {"the hole's": "HSE06, HISS and r²SCAN"}, "the_electron's_capture_is": {"inverted": "HSE06, DD-r²SCAN, HISS and r²SCAN"}, "the_hole's_capture_is": {"inverted": "HSE06, DD-r²SCAN, HISS and r²SCAN"}, "range_of_λ_among_the_hybrids_as_percent_of_its_mean": 7}, "atoms_in_HSE06": {"orbital_that_takes_the_carrier": "By Löwdin's projections at x = 0.5 and one k-point, which can make like atoms differ, it has 58% on Cu1 (mostly d), 10% on O2 (mostly p), 9% on O3 (mostly p), 8% on O4 (mostly p) and 6% on O1 (mostly p), and 1% on the half of the atoms that is furthest from the defect.", "bonds_and_near_distances_that_change_most_Å_from_0_to_-1": ["O3–Cu1 1.925 → 2.549", "O11–Cu1 2.681 → 2.099", "Hf3–Cu1 3.359 → 2.803", "O1–Cu1 1.897 → 2.054", "O4–Cu1 1.926 → 2.021", "Hf2–O3 2.204 → 2.113"], "columns": "atom | place at x = 0, in Å from the defect's middle | move to x = 1, in Å | moments at x = 0 and 1, in μB | Bader charges likewise", "nearest_atoms": ["Cu1 | -0.60 1.32 -0.59 | -0.38 -0.47 -0.21 | 0.64 0.00 | 1.09 0.63", "Ba1 | 0.60 -1.32 0.59 | -0.01 0.04 0.00 | 0.00 0.00 | 1.54 1.53", "O1 | -0.66 0.69 1.20 | 0.04 0.04 0.01 | 0.08 0.00 | -1.30 -1.32", "O2 | -0.22 -0.28 -1.57 | 0.14 -0.30 -0.24 | 0.09 0.00 | -1.31 -1.32", "O3 | -1.12 2.98 0.22 | -0.07 0.15 0.08 | 0.09 0.00 | -1.32 -1.36", "O4 | -0.60 2.15 -2.33 | -0.03 -0.04 -0.01 | 0.09 0.00 | -1.33 -1.35", "O5 | -1.54 -2.15 0.17 | 0.03 -0.04 -0.05 | 0.00 0.00 | -1.34 -1.34", "O6 | 1.52 -2.82 2.18 | -0.01 0.01 -0.02 | 0.00 0.00 | -1.38 -1.39", "O7 | 1.97 -2.87 -0.79 | -0.01 0.00 0.01 | 0.00 0.00 | -1.38 -1.38", "O8 | 1.86 0.06 2.30 | 0.02 0.00 0.01 | 0.00 0.00 | -1.40 -1.40", "Hf1 | 1.31 1.00 -2.26 | -0.08 0.02 0.07 | 0.00 0.00 | 2.70 2.70", "Hf2 | -2.50 1.51 1.10 | 0.10 0.08 0.00 | 0.00 0.00 | 2.71 2.67", "O9 | 1.68 2.52 -0.72 | 0.01 0.03 0.02 | 0.00 0.00 | -1.41 -1.41", "O10 | 2.40 0.10 -0.67 | -0.01 0.02 0.03 | 0.00 0.00 | -1.39 -1.40", "O11 | -2.97 0.07 -0.47 | 0.06 0.01 -0.03 | 0.00 0.00 | -1.41 -1.39", "Hf3 | -1.91 -1.56 -1.71 | 0.04 -0.07 -0.06 | 0.00 0.00 | 2.75 2.71"]}, "curves_in_HSE06": {"columns": "x | Q in u½Å | the cell's energy in eV above its own minimum, of Ba_Hf–Cu_i(0) | of Ba_Hf–Cu_i(-1). Brackets mark a point that the curve leaves out, as one charge's electrons are changing their state there or before it, and a dash one that wasn't obtained.", "points": ["-0.75 | -4.84 | 2.627 | 4.776", "-0.58 | -3.76 | 1.434 | 3.514", "-0.41 | -2.66 | 0.639 | 2.563", "-0.24 | -1.58 | 0.202 | 1.889", "0.00 | 0.00 | 0.000 | 1.189", "0.33 | 2.16 | 0.247 | 0.555", "0.50 | 3.25 | 0.496 | 0.328", "0.67 | 4.33 | 0.794 | 0.154", "0.83 | 5.41 | 1.129 | 0.041", "1.00 | 6.49 | 1.497 | 0.000", "1.31 | 8.52 | 2.285 | 0.184", "1.55 | 10.05 | (3.008) | 0.650", "1.76 | 11.45 | – | 1.450", "1.97 | 12.78 | – | 2.650"]}, "host_crystal": {"primitive_cell_Å": ["5.1136 0.0000 -0.0068", "0.0000 5.1816 0.0000", "-0.8647 0.0000 5.2237"], "supercell_matrix": [[-1, 2, -1], [1, 2, 1], [2, -1, -1]], "nearest_image_Å": 12.4, "means_over_directions_in_r²SCAN": {"optical_permittivity": 4.55, "static_permittivity": 17.6, "mean_longitudinal_optical_phonon_meV": 83}, "masses_of_one_band_and_valley_in_HSE06": {"electron": {"density_of_states": 1.6, "harmonic_mean": 1.3}, "hole": {"density_of_states": 3.1, "harmonic_mean": 2.7}}}, "notes_on_the_results": {"notes_with_values_in_HSE06_unless_they_name_another_method": ["In HSE06, DD-r²SCAN, HISS and r²SCAN an atom moves by over 0.6 Å, so one straight vibration describes the change only roughly.", "In DD-r²SCAN the level stops moving along the line before it reaches the valence band. An excited state, which an extended curve may follow, or other motions could still take it there, so this doesn't show that holes are captured slowly."]}, "run_times": ["HSE06 relaxation and search for lower electronic states in our DFT code, 3 runs (145 atoms): 34 s each on one H100.", "HSE06 in our DFT code: both charges' relaxations, the points of both curves, and the searches for lower electronic states (145 atoms): 267 s on one H100.", "HSE06 relaxation of the perfect supercell, and band edges in the primitive cell, in our DFT code (144 atoms): 19 s on one H200.", "HSE06 electron–phonon couplings with the band edges in our DFT code (145 atoms): 165 s on one H100.", "DD-r²SCAN in our DFT code: both charges' relaxations, the points of both curves, and the searches for lower electronic states (145 atoms): 326 s on one H100.", "DD-r²SCAN relaxation of the perfect supercell, and band edges in the primitive cell, in our DFT code (144 atoms): 17 s on one H200.", "HISS in our DFT code: both charges' relaxations, the points of both curves, and the searches for lower electronic states (145 atoms): 356 s on one H100.", "HISS relaxation of the perfect supercell, and band edges in the primitive cell, in our DFT code (144 atoms): 49 s on one H200.", "r²SCAN in our DFT code: both charges' relaxations, the points of both curves, and the searches for lower electronic states (145 atoms): 1,290 s on 32 vCPUs (AMD EPYC 9755).", "r²SCAN relaxation of the perfect supercell, and band edges in the primitive cell, in our DFT code (144 atoms): 20 s on 32 vCPUs (AMD EPYC)."]}